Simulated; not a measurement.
{"step": "Co(CO)(NO)* → Co(CO)* + NO*", "face": "CoSi₂(110)", "about": "Part of a network of reactions for the thermal atomic layer deposition of CoSi2 on itself. The slab was cut from the crystal at rev-vdW-DF2's lattice (a = 5.349 Å), and is 7.6 Å thick, with its lowest 60% of atoms held and Co and Si outermost. In rev-vdW-DF2 its surface energy is 16% above that of the lowest face that was tried, (111), at chemical potentials midway between those of the film's equilibria with its two neighbouring solids. In rev-vdW-DF2's tests of this slab with Cl, CO and an adatom, a finer k-mesh than the energies' moved an energy of adsorption by up to 0.03 eV (1.8%), a wider cell (where the site was the same) by 0.02 eV (1.3%), and more held layers by 0.03 eV (1.8%), where the percentages are of those energies' mean size.", "method": "Plane-wave PAW DFT in our DFT code. rev-vdW-DF2 made the structures and vibrations, from starts that learned potentials proposed, and r²SCAN+rVV10, optB88-vdW and RPBE are single points on those structures. optB88-vdW is close kin to rev-vdW-DF2, so their agreement shows little, and RPBE has no dispersion, so it binds large fragments too weakly. A star marks what is adsorbed. Each fragment is alone in its cell on a clean face, where a film that grows is crowded and rough. Energies are electronic, with no zero-point energy unless they say so. The slab is Co30Si60, with its lowest 54 atoms held, in a cell of 1.21 nm² by 25 Å, with a dipole correction. Its k-mesh is 2×2 shifted for structures and 3×3 shifted for energies, which are extrapolated from a Gaussian smearing of 0.2 eV. Each energy had a search for lower electronic states. rev-vdW-DF2's also tested for a magnet, and the other methods have spin only where it found one. Wavenumbers are with the slab held still, so by the reduced mass the stretch of a bond to one of its atoms is too low, by up to about half where that atom is much the lighter. Reactants and products are each at their lowest found, and apart, from runs that aren't among those timed here. Atoms count as bonded within 1.22 times the sum of their covalent radii plus 0.1 Å, and hollows of different stacking aren't told apart.", "search": "The learned potential PET-MAD began 18 scans and 40 guesses with the bonds half made, and refined the lowest, which it also tried at 24 other places. Another learned potential climbed from 32 copies of the lowest tops. DFT tried 2 of the lowest paths, and a lower one may exist. Moves between sites and conformers are taken to be faster than the step. One calculator jumped between all these structures, which is the likely cause of any warning on its trajectory's energy.", "known_errors": ["Against 15 barriers of small molecules on Ru, Rh, Ir and NiAl, derived from measurements (three are those of functionals that match molecular beams, one of them RPBE), the mean absolute error was 0.41 eV (46% of the mean size) in rev-vdW-DF2, 0.50 (55%) in r²SCAN+rVV10, 0.35 (39%) in optB88-vdW and 0.16 (18%) in RPBE. On average rev-vdW-DF2 put the 7 from the gas 0.56 eV (77%) too low, the 5 splittings on the surface 0.29 eV (31%) too low and the 3 recombinations 0.28 eV (22%) too high. In rev-vdW-DF2, 29 differences between them of over 0.2 eV (0.87 on average) were 58% off, and 86% had the right sign. So rev-vdW-DF2 missed our pass mark (0.2 eV and 25%, with differences under 50% off and 85% right in sign). RPBE met it. Trends between faces are barely tested. No measured case had a halogen, a precursor or a large ligand, or was on Mo or a silicide.", "In all 26 whole reactions that were checked against tabulated enthalpies (of metal halides, carbonyls and RuO₄), all four methods put the way from the gaseous precursor to the film too far uphill, by a mean 1.6 to 1.9 eV a molecule (47% to 57% of the mean size). Their spread doesn't show this error, and how it's shared among the steps is unknown.", "A random 162 steps were searched again on PET-MAD alone, about three times as hard and from another seed. In rev-vdW-DF2 its top was over 0.1 eV lower (about 14% of a typical barrier) in 24, and that much higher in 11. Only 10 of the lower ones were converged saddles that lead to the products, and those were at most 0.5 eV lower.", "As a test of the program alone, VASP made r²SCAN+rVV10 single points on the same structures for 1099 steps of smaller fragments without spin. Its barriers differed from our DFT code's by a mean 0.004 eV (0.6% of their mean size), and by at most 0.03."], "outcome": "The top is a saddle that was converged on DFT's forces, with a negative curvature along its mode. DFT relaxations from its two sides gave the structures before and after it. Those could stop at 0.05 eV/Å, so either may be a shelf and no true minimum.", "top_above_the_reactants_eV": {"rev-vdW-DF2": 0.11, "r²SCAN+rVV10": 0.18, "optB88-vdW": 0.12, "RPBE": 0.08, "range": "0.10 eV, 82% of their mean size (0.07 eV without RPBE)"}, "reaction_energy_eV": {"rev-vdW-DF2": -0.97, "r²SCAN+rVV10": -1.0, "optB88-vdW": -0.82, "RPBE": -1.31, "range": "0.49 eV, 48% of their mean size (0.18 eV without RPBE)", "signs": "agree"}, "rates": {"about": "By transition-state theory, at kT/h over the highest in free energy of the top and the two sides, with no tunnelling, diffusion or count of equivalent paths. Where two fragments meet, a constant is per site, and is to be multiplied by both coverages. The adsorbate's atoms vibrate harmonically on a rigid slab, with imaginary modes and those under 50 cm⁻¹ raised to that, which understates the entropy of what is loosely bound.", "°C": [200, 300, 400], "forward": {"rev-vdW-DF2_zero_point_change_to_the_top_eV": -0.01, "rev-vdW-DF2_prefactor_over_the_top_at_300_°C_per_s": "3.9e+12", "log10_rate_constant_per_s": {"rev-vdW-DF2": [11.5, 11.7, 11.8], "r²SCAN+rVV10": [10.8, 11.1, 11.4], "optB88-vdW": [11.4, 11.6, 11.8], "RPBE": [11.8, 12.0, 12.1], "range": [1.0, 0.9, 0.7], "range_without_RPBE": [0.7, 0.6, 0.4]}}, "backward": {"rev-vdW-DF2_zero_point_change_to_the_top_eV": -0.05, "rev-vdW-DF2_prefactor_over_the_top_at_300_°C_per_s": "3.6e+11", "log10_rate_constant_per_s": {"rev-vdW-DF2": [0.5, 2.5, 3.8], "r²SCAN+rVV10": [-0.5, 1.6, 3.1], "optB88-vdW": [2.0, 3.7, 4.9], "RPBE": [-2.7, -0.2, 1.5], "range": [4.7, 3.9, 3.4], "range_without_RPBE": [2.5, 2.1, 1.8]}}}, "in_rev-vdW-DF2": {"apart": {"Co(CO)(NO)*": "Co to 3 Co and 5 Si; N to 1 Si; O to 1 Si", "Co(CO)*": "Co to 4 Co and 6 Si", "NO*": "N to 1 Co"}, "along_the_path": {"before": {"eV_against_the_top_on_the_structures_mesh": -0.12, "parting_Co1–N4_Å": 2.1, "bonded": "Co to 3 Co and 5 Si; N to 1 Si; O to 1 Si"}, "top": {"eV_against_the_top_on_the_structures_mesh": 0.0, "parting_Co1–N4_Å": 2.64, "bonded": "Co to 3 Co and 5 Si; N to 1 Si; O to 1 Si"}, "after": {"eV_against_the_top_on_the_structures_mesh": -0.93, "parting_Co1–N4_Å": 3.48, "bonded": "Co to 4 Co and 6 Si; N to 1 Co and 1 Si; O to 1 Si"}}, "at_the_top": {"bonds_to_the_slab_Å": {"Co1–Si(s)": [2.26, 2.3, 2.59, 2.64, 2.69], "Co1–Co(s)": [2.62, 2.67, 2.71], "N4–Si(s)": [1.78], "O5–Si(s)": [1.74]}, "own_bonds_Å": {"Co1–C2": 1.76, "C2–O3": 1.15, "N4–O5": 1.37}, "bader_charge_e": -1.67, "bader_charges_e": {"Co1": 0.03, "C2": 0.95, "O3": -1.1, "N4": -0.67, "O5": -0.89}, "work_function_eV": {"clean": 5.09, "with_it": 5.5}, "d_band_centre_of_the_bonded_atoms_when_clean_eV": -1.27, "largest_move_of_a_slab_atom_Å": 0.37, "wavenumbers_cm-1": "146i 56 97 111 166 196 248 312 405 443 480 511 567 872 2010", "structure_Å": "Co1 0.00 0.00 0.27; C2 0.17 -0.07 2.01; O3 0.34 -0.23 3.14; N4 -1.25 1.92 1.58; O5 -0.22 2.83 1.55; Co(s) 0.54 -1.43 -1.86; Si(s) 1.22 0.77 -1.94; Si(s) -1.36 -0.11 -1.94; Co(s) -2.59 -0.58 -0.08; Co(s) 2.38 1.25 -0.06; Si(s) -2.09 1.67 0.03; Si(s) -0.81 -2.09 -0.04; Si(s) 2.02 -1.05 -0.08; Si(s) 0.64 2.83 0.04"}}, "run_times": ["a search for a fragment's poses with the learned potential PET-MAD (95 atoms): 1,277 s on 16 vCPUs (Intel Xeon).", "a search for a step's saddles with the learned potential PET-MAD (95 atoms): 2,733 s on 16 vCPUs (AMD EPYC).", "rev-vdW-DF2 search for a saddle and its ends in our DFT code, with the learned potential PET-MAD choosing the steps (95 atoms): 625 s on 16 vCPUs (AMD EPYC).", "rev-vdW-DF2 relaxation of a slab in our DFT code (90 atoms): 25 s on 16 vCPUs (AMD EPYC).", "rev-vdW-DF2 single point on a slab in our DFT code, with a search for lower electronic states, 3 runs (90 to 95 atoms): 59 to 545 s each on 16 vCPUs (AMD EPYC, Intel Xeon).", "r²SCAN+rVV10 single point on a slab in our DFT code, with a search for lower electronic states, 2 runs (90 to 95 atoms): 132 to 219 s each on 16 vCPUs (AMD EPYC, Intel Xeon).", "optB88-vdW single point on a slab in our DFT code, with a search for lower electronic states, 2 runs (90 to 95 atoms): 117 to 154 s each on 16 vCPUs (Intel Xeon).", "RPBE single point on a slab in our DFT code, with a search for lower electronic states, 2 runs (90 to 95 atoms): 38 to 57 s each on 16 vCPUs (AMD EPYC, Intel Xeon).", "searches for saddles and their ends with a learned potential, and not DFT (95 atoms): 51 s on one shared H100.", "rev-vdW-DF2 force constants of an adsorbate by finite differences in our DFT code (95 atoms): 1,231 s on 16 vCPUs (Intel Xeon)."]}